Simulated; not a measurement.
{"molecule": "BCl2(NHMe)", "what": "The cross section and rate for the ionisation of dichloro(methylamino)borane by electrons, with its polarisability, in the gas", "formula": "CH4BCl2N", "ligands": {"NHMe": "methylamido"}, "about": "Each species is calculated as one molecule in vacuum, in its lowest form found. Molecules are chosen to fill series, and some have never been made.", "series": ["The ions of MCl2(NHMe), in the gas", "The ions of B(NHMe)X2, in the gas", "The ions of BCl2X, in the gas", "The ions of BCl₃₋ₙ(NHMe)ₙ, in the gas"], "method": {"structure": "The lowest form found of the neutral, a singlet, from starts that the learned potential OrbMol-v2 proposed. It was relaxed in ωB97X-D3(BJ), in PySCF.", "cross_section": "The binary-encounter-Bethe (BEB) model of Kim and Rudd (Phys. Rev. A 50, 3954), a formula with no fitted constant, on the binding and kinetic energies of Hartree–Fock orbitals from PySCF 2.15.1. Those are in def2-TZVP. The level with the largest share (98%) of the orbital that ωB97X-D3(BJ)'s ion lacks is moved to ωB97M-V's vertical ionisation energy, as is any that lies above that, and the others keep Hartree–Fock's energies, which are often too deep. The rates depend strongly on those levels, so they're rougher than the peak. It's the total over all the ions that a collision gives, but leaves out excitation followed by autoionisation. Orbitals of like energies are listed together. Atoms beyond Ne have that basis uncontracted, and SBKJC core potentials, after Huo and Kim (Chem. Phys. Lett. 319, 576). Ionisation from those cores is left out.", "on_G₀W₀'s_levels": "The same sum, on ωB97X-D3(BJ)'s orbitals in that basis, with their binding energies from PySCF's G₀W₀ (density-fitted, by analytic continuation), and with no level moved. Each estimates a band of the photoelectron spectrum, without spin–orbit coupling, though beyond about 20 eV a real band often breaks up into satellites. Levels that DFT puts deeper than 40 eV only keep DFT's energies, and are marked so. A level's make-up is Löwdin's, in the free atoms' orbitals.", "dipole_and_polarisability": "ωB97M-V without its VV10 term, in PySCF, with all electrons in x2c-TZVPPall and diffuse functions. The polarisability is the electronic part alone, from the dipole in small static fields."}, "checks_against_measurements": ["On 13 measured peak cross sections of main-group molecules (etchants, CO2 and halides of Si, Ga, Ge and Sn), BEB on Hartree–Fock's levels is off by a mean of 1.54 Å² (20.6%), and it misses the limits that were set beforehand (20% in values, 50% in their differences, and 85% of those with the right sign). Its mean signed error is -9.8%, and its largest is 3.71 Å². Its differences between related molecules are 38% off, and 10 of the 11 that are clearly not zero have the right sign. On those 13, BEB on G₀W₀'s levels is off by 22.7%, and misses the limits too. On 7 more (alcohols, oxides of nitrogen and C2H2), which are too few to judge, the two are off by 12.5% and 20.6%, or 16.1% and 19.5% with a rough value for SiMe4.", "The rates, and the cross sections away from the peak, aren't checked.", "On 240 measured photoelectron bands up to 20 eV, of 50 small closed-shell molecules with no metal (matched in order), G₀W₀ is off by a mean of 0.24 eV (1.6%) and at most 1.0 eV, which passes the limit of 3% that was set beforehand. On 58 measured first bands of closed shells, many with heavy atoms, G₀W₀ is off by a mean of 0.15 eV (1.3%) and at most 0.5 eV, which passes the limit of 3% that was set beforehand. Radicals' aren't checked.", "On 16 measured polarisabilities (of hydrides, halides, three metallocenes and OsO4), ωB97M-V is off by a mean of 0.31 Å³ (3.6%), which passes the limit of 6% that was set beforehand, as do its trends. It had no case like this one, so this counts as unchecked."], "vertical_ionisation_energy_eV": {"ωB97M-V": 10.14, "PBE0-D3(BJ)": 9.94, "r²SCAN-D4": 9.77, "B2GP-PLYP-D3(BJ)": 10.16, "CCSD(T)": 10.28}, "Hartree–Fock_orbitals_[binding_eV,kinetic_eV,electrons]": [[11.2, 38.0, 2, "moved to the ionisation energy"], [12.1, 25.4, 2], [12.5, 23.6, 2], [12.9, 25.5, 2], [14.0, 22.8, 2], [14.7, 28.7, 2], [15.0, 31.0, 2], [16.8, 28.0, 4], [17.9, 34.2, 2], [20.1, 35.5, 2], [25.5, 38.6, 2], [29.6, 15.5, 2], [30.5, 18.3, 2], [33.3, 47.0, 2], [209.5, 296.8, 2], [306.7, 435.9, 2], [423.9, 601.7, 2]], "BEB_cross_section_Å²": {"12 eV": 0.218, "15 eV": 1.31, "20 eV": 4.08, "30 eV": 8.21, "50 eV": 11.7, "70 eV": 12.5, "100 eV": 12.2, "200 eV": 9.62, "500 eV": 5.61, "1000 eV": 3.39}, "its_peak": {"eV": 74, "Å²": 12.5}, "BEB_rate_coefficient_for_Maxwellian_electrons_m³_per_s": {"kT = 2 eV": {"value": 2e-16, "with_the_methods'_highest_and_lowest_ionisation_energies": [1.9e-16, 2.3e-16]}, "kT = 3 eV": {"value": 1.9e-15, "with_the_methods'_highest_and_lowest_ionisation_energies": [1.9e-15, 2.1e-15]}, "kT = 5 eV": {"value": 1.4e-14, "with_the_methods'_highest_and_lowest_ionisation_energies": [1.4e-14, 1.5e-14]}, "kT = 10 eV": {"value": 8.1e-14, "with_the_methods'_highest_and_lowest_ionisation_energies": [8e-14, 8.2e-14]}}, "on_G₀W₀'s_levels": {"G₀W₀_levels_[binding_eV,kinetic_eV,electrons,make-up]": [[10.5, 38.9, 2, "58% N 2p, 24% Cl 3p"], [11.5, 25.7, 2, "98% Cl 3p"], [11.9, 23.9, 2, "99% Cl 3p"], [12.2, 26.0, 2, "92% Cl 3p"], [13.3, 22.8, 2, "61% Cl 3p, 21% B 2p"], [13.9, 30.1, 2, "56% Cl 3p"], [14.2, 30.9, 2, "35% C 2p, 26% H 1s"], [15.7, 28.9, 2, "48% Cl 3p"], [15.8, 27.8, 2, "47% C 2p, 24% H 1s"], [16.7, 35.0, 2, "28% N 2p, 24% C 2p"], [18.5, 35.7, 2, "51% N 2p"], [22.9, 39.8, 2, "34% C 2s, 31% H 1s"], [25.1, 15.7, 2, "78% Cl 3s, 20% B 2p"], [25.9, 19.2, 2, "69% Cl 3s"], [28.7, 47.1, 2, "48% N 2s"], [188.7, 296.3, 2, "99% B 1s", "DFT's"], [280.6, 435.5, 2, "99% C 1s", "DFT's"], [392.8, 601.3, 2, "100% N 1s", "DFT's"]], "BEB_cross_section_Å²": {"12 eV": 0.234, "15 eV": 1.68, "20 eV": 4.84, "30 eV": 9.38, "50 eV": 13.1, "70 eV": 13.8, "100 eV": 13.4, "200 eV": 10.4, "500 eV": 6.05, "1000 eV": 3.65}, "its_peak": {"eV": 72, "Å²": 13.8}, "BEB_rate_coefficient_for_Maxwellian_electrons_m³_per_s": {"kT = 2 eV": 2.4e-16, "kT = 3 eV": 2.3e-15, "kT = 5 eV": 1.7e-14, "kT = 10 eV": 9.3e-14}, "agreement": "Its first level, at 10.46 eV, is 3% above ωB97M-V's vertical ionisation energy. Its peak is 10% above that on Hartree–Fock's levels, and its rate at kT = 3 eV is 19% above theirs."}, "in_ωB97M-V": {"dipole_moment_D": 3.01, "mean_polarisability_Å³": 9.51}, "atoms_in_ωB97X-D3(BJ)_Å": "B 0.000 0.000 0.000; Cl 0.608 -1.651 0.147; Cl -1.579 0.384 0.701; C 2.023 0.888 -1.280; N 0.720 0.993 -0.644; H 2.743 1.560 -0.806; H 1.959 1.138 -2.343; H 2.390 -0.132 -1.187; H 0.300 1.909 -0.683", "run_times": ["ωB97X-D3(BJ) relaxations of a neutral species, with its vibrations, and its single points in four functionals and with spin–orbit coupling, and its ions at that structure, its Hartree–Fock orbitals and its dipole in small fields, in PySCF (9 atoms): 400 s on 4 vCPUs (AMD EPYC).", "ωB97X-D3(BJ) single points of a neutral and its cation, with the neutral's Hartree–Fock orbitals and G0W0 levels, in PySCF (9 atoms): 54 s on 4 vCPUs (AMD EPYC)."]}